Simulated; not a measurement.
{"formula": "RbLiInF5", "space_group": "C2/c", "property": "Bader charges", "method": {"name": "r²SCAN, with Bader's analysis of the density", "program": "our DFT code", "known_error": "In our tests on over 100 crystals, our DFT code's and VASP's mean charges of an element differed by 0.01 e in the median, and by about 0.3 e at most, in perchlorates, where our DFT code's match a calculation with all the electrons."}, "notes": ["A Bader charge is not an oxidation state: in a salt it's usually smaller, and in an alloy it also counts how the atoms share the space.", "Our own script averages the atoms' charges, and gives any maximum of the density on a bond between two like atoms of a non-metal or metalloid to those atoms.", "The remaining notes are on the crystal's structure and ground state.", "The gap of a halide in r²SCAN is typically 25 to 35% too narrow, by our tests."], "structure": {"cell": {"a": 7.319, "b": 9.857, "c": 7.969, "beta": 114.03}, "sites": [["Rb", "4e", 0, 0.3382, 0.25], ["Li", "4e", 0, 0.6917, 0.25], ["In", "4a", 0, 0, 0], ["F", "4e", 0, 0.0635, 0.25], ["F", "8f", 0.0875, 0.1938, 0.6044], ["F", "8f", 0.2074, 0.4296, 0.9031]], "relaxed_in": "r²SCAN", "starting_structure": "a calculated one from the Alexandria database"}, "values": {"mean_charges_e": {"Rb": 0.91, "Li": 0.92, "In": 2.2, "F": -0.81}, "mean_basin_volumes_Å3": {"Rb": 25.9, "Li": 3.2, "In": 11.2, "F": 17.6}}, "ground_state": {"method": "r²SCAN", "program": "our DFT code", "energy_above_hull_meV_per_atom": 25, "magnetic_order": "none"}, "notes_on_the_results": {"notes": ["The basins leave out 2% of the cell, where the density is under 0.001 electrons per bohr³."]}, "run_times": {"this_property": ["Our DFT code, r²SCAN single point with Bader charges (16 atoms, 180 k-points): 10 s on 16 vCPUs (Intel Xeon)."]}}